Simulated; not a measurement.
{"formula": "ZnSiP2", "space_group": "I-42d", "property": "the electronic and static permittivities, Born charges and optical vibrations at Γ", "method": {"name": "the dielectric response, starting from the crystal as relaxed in HSE06+D3", "program": "our DFT code", "run_in": "HSE06+D3", "by_quantity": ["birefringence: HSE06+D3, of the electrons alone, at long wavelengths; in size", "refractive index: HSE06+D3, of the electrons alone, at long wavelengths"], "in_general": "Perturbation theory gives the electronic permittivity and, except in most magnets, the Born charges. Where it can't take the ground state's functional, another stands in. Harmonic vibrations give the ions' part. Against measurements, r²SCAN's electronic permittivity was typically 5% off (HSE06's 2%), at worst 31% high or 66% low, and the top frequency 3%. Across 120 crystals, r²SCAN's static permittivity was typically 4% off below 20, and 21% above. Our DFT code gives the electrons' response and force constants. A repeat uses VASP. Our own scripts take slopes where runs give only forces or Berry phases, impose symmetry and sum rules, find the modes, and apply Gonze and Lee's formulas.", "caveats": ["Our DFT code calculated the response to a field and the vibrations at Γ by perturbation theory in HSE06+D3, for the relaxed crystal. The force constants come from a coarser k-mesh than usual, and are corrected by the change that r²SCAN shows between the two. The field's k-mesh was a little too coarse. So the response is corrected by two thirds of the change that r²SCAN shows from that mesh to a converged one, since HSE06's electronic permittivity changed by about that share in our tests."]}, "structure": {"cell": {"a": 5.336, "c": 10.345}, "sites": [["Zn", "4a", 0, 0, 0], ["Si", "4b", 0, 0, 0.5], ["P", "8d", 0.2685, 0.25, 0.125]], "relaxed_in": "HSE06+D3", "starting_structure": "a calculated one from the Open Quantum Materials Database"}, "values": {"electronic_permittivity": 8.84, "static_permittivity": 10.4, "refractive_index": 2.972, "birefringence": 0.005, "lowest_optical_vibration_at_Γ_in_cm⁻¹": 104, "highest_vibration_at_Γ_without_the_longitudinal_shift_in_cm⁻¹": 522, "highest_vibration_at_Γ_with_the_longitudinal_shift_in_cm⁻¹": 544}, "notes_on_the_results": {"notes": ["Our DFT code calculated the response to a field and the vibrations at Γ by perturbation theory in HSE06+D3, for the relaxed crystal. The force constants come from a coarser k-mesh than usual, and are corrected by the change that r²SCAN shows between the two. The field's k-mesh was a little too coarse. So the response is corrected by two thirds of the change that r²SCAN shows from that mesh to a converged one, since HSE06's electronic permittivity changed by about that share in our tests. Uncorrected, its mean is 8.54.", "Electronic permittivity ε∞, with the ions held: 8.82 in the plane of a and b and 8.86 along c, with a mean of 8.84. Well below the gap and above the vibrations, the mean gives a refractive index of 2.972, and the birefringence is 0.005, with the higher index for a field along c.", "Born charges in e, as means over directions: Zn +1.63, Si +2.17, P −1.90.", "Static permittivity, with the ions free and the cell held: 10.4 in the plane of a and b and 10.4 along c, with a mean of 10.4. Of the 1.58 that the ions add to the mean, 0.47 comes from the vibration at 521 cm⁻¹ (kinetic energy 55% Si and 45% P), 0.28 from that at 360 cm⁻¹ (80% P and 16% Zn) and 0.24 from that at 522 cm⁻¹ (53% P and 47% Si). The lowest vibration that adds 0.1 or more is at 190 cm⁻¹ (35% P, 33% Si and 32% Zn), and adds 0.13. The polar vibrations' mean frequency, weighted by what each adds and taken over inverse squares, is 357 cm⁻¹.", "Optical vibrations at Γ, without the longitudinal shift, in cm⁻¹: 104* (×2), 136, 150*, 190* (×2), 272* (×2), 338, 342* (×2), 345, 354, 360*, 409, 488* (×2), 493, 521* (×2), 522*. Those marked * are infrared-active. The lowest one's kinetic energy is 72% Zn and 24% P, and the highest one's 53% P and 47% Si. With the field that a long polar wave brings, the highest frequency in any direction is 544 cm⁻¹."]}, "run_times": {"this_calculation": ["Our DFT code, HSE06+D3 DFPT Γ-point phonons with their ground state (8 atoms, 75 k-points): 6.1 min on 16 vCPUs (AMD EPYC).", "Our DFT code, r²SCAN DFPT Γ-point phonons with their ground state, 2 runs (8 atoms): 16 s (75 k-points) and 42 s (147 k-points) on 16 vCPUs (AMD EPYC).", "Our DFT code, HSE06 single point (8 atoms, 75 k-points): 14 s on 16 vCPUs (AMD EPYC).", "Our DFT code, HSE06 DFPT permittivity and Born charges with their ground state (8 atoms, 75 k-points): 4.0 min on 16 vCPUs (AMD EPYC).", "Our DFT code, r²SCAN DFPT permittivity and Born charges with their ground state (8 atoms, 75 k-points): 69 s on 4 vCPUs (Intel Xeon).", "Our DFT code, r²SCAN DFPT permittivity and Born charges with their ground state (8 atoms, 147 k-points, 256-point k-mesh for the field's response in a reduced basis): 46 s on 16 vCPUs (AMD EPYC).", "Together these used 3.3 vCPU-hours."]}}